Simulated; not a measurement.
{"formula": "FeTiO3", "space_group": "R-3", "property": "relaxed structure and ground state", "method": {"name": "vdW-DF3-opt2", "program": "VASP 6.6.1", "in_general": "The crystal is relaxed with density functional theory in VASP, a plane-wave PAW code, using vdW-DF3-opt2, a nonlocal van der Waals functional, with spin. DFT starts from a learned potential's guess (PET-MAD or PET-OMat) where that lies near the starting structure, and from the starting structure too where the guess goes far. A few collinear magnetic orders are tried wherever a moment survives, and the relaxation keeps the starting symmetry unless such an order lowers it. All this is at 0 K, for perfectly ordered crystals, without zero-point energy, spin–orbit coupling or a Hubbard U. VASP gives the energies, forces and stresses, and our own optimiser moves the atoms and the cell, with the stress corrected for the finite cutoff.", "caveats": ["This functional's exchange is a GGA's, which makes a magnetic insulator's gap far too narrow, or closes it. In our test rev-vdW-DF2 gave NiCl₂ 1.0 eV, where HSE06 gave 4.2.", "The ground state's runs didn't search the filling of the open d or f shell, so a state of lower energy, perhaps with a gap, may have been missed."]}, "notes": ["This functional's exchange is a GGA's, which makes a magnetic insulator's gap far too narrow, or closes it. In our test rev-vdW-DF2 gave NiCl₂ 1.0 eV, where HSE06 gave 4.2."], "values": {"volume_Å3_per_atom": 10.25, "density_g_per_cm3": 4.91, "formation_energy_eV_per_atom": -2.407, "band_gap_eV": 0.0, "magnetic_order": "ferromagnetic", "net_spin_moment_μB_per_formula_unit": 4.0, "largest_atomic_spin_moment_μB": 3.34}, "structure": {"cell": {"a": 5.048, "c": 13.935}, "sites": [["Fe", "6c", 0, 0, 0.1484], ["Ti", "6c", 0, 0, 0.3519], ["O", "18f", 0.0167, 0.3642, 0.9201]], "relaxed_in": "vdW-DF3-opt2", "starting_structure": "a measured one from the Crystallography Open Database", "before_relaxation": {"space_group": "R-3", "cell": {"a": 5.088, "c": 14.091}, "sites": [["Fe", "6c", 0, 0, 0.1446], ["Ti", "6c", 0, 0, 0.3536], ["O", "18f", 0.0162, 0.373, 0.9217]]}}, "measured": ["Measured at an unlisted temperature: a = 5.088 Å and c = 14.091 Å (Yamanaka et al., Physics and Chemistry of Minerals, 2007; COD 9010912). The relaxed volume is 2.7% smaller. In the measured cell, the relaxed fractional coordinates put every atom within 0.06 Å of its measured place."], "notes_on_the_results": {"notes": ["Relaxed FeTiO₃: space group R-3, 10 atoms in the primitive cell, 10.25 Å³ per atom, 4.91 g/cm³", "Neighbours: Fe has 6 O (3 at 2.04 and 3 at 2.14 Å) [FeO₆ octahedron, angles 78 to 100°]. Ti has 6 O (3 at 1.90 and 3 at 2.08 Å) [TiO₆ octahedron, angles 81 to 101°]. O has 2 Ti at 1.90 and 2.08 Å and 2 Fe at 2.04 and 2.14 Å. The shortest Fe–Ti distance is 2.84 Å, Fe–Fe 2.96 Å and Ti–Ti 2.96 Å.", "Formation energy: −2.407 eV per atom, from ferromagnetic bcc Fe (space group Im-3m), ω-Ti (space group P6/mmm; vdW-DF3-opt2 puts this form 12 meV per atom lower than hcp Ti) and O₂ molecules.", "Magnetism: ferromagnetic, with a net moment of 4.00 μB per formula unit (μ₀M = 0.909 T). The moments within atomic spheres, whose radii are about 0.4 of each atom's shortest bond and so grow with it, are Fe 3.34, O 0.11 μB.", "This is the lowest state found from 14 collinear starts. On the structure relaxed from parallel spins, rougher runs with fewer k-points give the states these energies in meV per Fe, by the share of Fe–Fe pairs that are opposed: parallel, 0; none at 2.96 Å and half at 4.14 Å, +16.7; none at 2.96 Å and all at 4.14 Å, +36; 1/3 at 2.96 Å and all at 4.14 Å, +61; all at 2.96 Å and all at 4.14 Å, +231. With each relaxed and with the full k-points, the best other state of short period (1/3 at 2.96 Å and none at 4.14 Å) lies 30 meV per Fe higher. An order that turns over less often, as with two layers up and two down, or unevenly, as with one spin in four, lies closer to parallel spins, at +14.8 meV per Fe with the full k-points, but isn't counted as the best other state. The list leaves out further states, from +62 up.", "The Fe ions lie on a symmetry axis with their d level partly filled. Uniform strains that split it led to no clearly lower state, but no run started from a Jahn–Teller distortion that alternates from ion to ion. So vdW-DF3-opt2 could have missed a gap that needs such a distortion, or an order of the orbitals or charges.", "Band gap (vdW-DF3-opt2): none, so it is a metal. The density of states at the Fermi level, averaged over about 0.1 eV, is 0.46 per eV per atom. Its spin polarisation is 100%, in favour of the minority spin. It is a half-metal: the majority spin has a gap of 1.75 eV, with the Fermi level 0.89 eV above the gap's lower edge."]}, "run_times": {"this_calculation": ["VASP, vdW-DF3-opt2 single point, 14 runs (10 atoms): from 46 s (5×5×5 k-mesh, light settings) to 24 min (98 k-points, spin-polarised, light settings) on 16 vCPUs, summing to 51 min.", "VASP, vdW-DF3-opt2 single point, 10 runs (spin-polarised): from 1.7 min (20 atoms, 75 k-points, light settings) to 29 min (40 atoms, 128 k-points) on 32 vCPUs, summing to 92 min.", "The learned potential PET-OMat, finite-difference Hessian to precondition DFT's relaxation, 6 runs: from 8 s (10 atoms) to 10 s (40 atoms) on 4 vCPUs (AMD EPYC), summing to 54 s.", "VASP, vdW-DF3-opt2 relaxation, 3 runs (10 atoms): from 2.8 min (100 k-points, 3 steps) to 11 min (6×6×6 k-mesh, 8 steps) on 16 vCPUs, summing to 21 min.", "VASP, vdW-DF3-opt2 relaxation, 3 runs (spin-polarised): from 13 min (20 atoms, 256 k-points, 4 steps) to 43 min (40 atoms, 64 k-points, 4 steps) on 32 vCPUs (AMD EPYC), summing to 86 min.", "VASP, vdW-DF3-opt2 single point with band energies (10 atoms, 8×8×8 k-mesh, bands at 307 k-points, spin-polarised): 11 min on 16 vCPUs (AMD EPYC).", "Together these used 117 vCPU-hours."]}}